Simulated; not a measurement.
{"formula": "Zr4NiAu", "space_group": "P4/mcc", "property": "orbital make-up of the electronic states", "method": {"name": "r²SCAN, with Löwdin's projections of the states", "program": "our DFT code", "known_error": "In our tests on 61 crystals, our DFT code and VASP agreed within 0.05 eV on a centre and 1 point on a share nine times in ten, but another choice of orbitals often changes a share by 10 to 60% of itself, and typically moves a centre by 0.1 eV, or by 0.3 for an early metal's d and 0.7 for a metal's p."}, "notes": ["Our DFT code projects the states on free atoms' orbitals, made orthogonal by Löwdin's method, and our own script averages over energy, so counts and shares are approximate.", "A shell's centre is the mean energy of the middle 80% of its filled states, over all its element's atoms, and its marks are the means around their 10% and 90% points. Its count includes its share of the bonds, so a formally empty shell has one too.", "Energies are from the Fermi level, and states are counted down to −12 eV, or −17 for Zr 4d. A shell may have gaps between its marks, so its centre is a mean and needn't be a level. Weight in a distant band can pull a mark far out, and the centre too.", "Densities of states are of both spins, and are converged to about 5%, except beside narrow peaks and in dips. Those at the Fermi level are averaged over about 0.1 eV, so beside a steep edge they take in its tail.", "The rest of the states lies in shells that aren't named, such as most elements' outer s, or in no orbital, as between the atoms. Most metals' empty p shells aren't projected on, so their neighbours' counts and shares take in part of that weight.", "These states are calculated without spin–orbit coupling, which would split Au 5d."], "structure": {"cell": {"a": 6.634, "c": 5.405}, "sites": [["Zr", "8m", 0.1483, 0.3291, 0], ["Ni", "2a", 0, 0, 0.25], ["Au", "2c", 0.5, 0.5, 0.25]], "relaxed_in": "r²SCAN", "starting_structure": "a calculated one from the Alexandria database"}, "values": {"filled_shells": {"Zr 4d": {"electrons_per_atom": 3.1, "centre_eV": -1.45, "lower_mark_eV": -4.2, "upper_mark_eV": -0.3}, "Ni 3d": {"electrons_per_atom": 8.8, "centre_eV": -2.47, "lower_mark_eV": -3.1, "upper_mark_eV": -1.3}, "Au 5d": {"electrons_per_atom": 9.5, "centre_eV": -5.75, "lower_mark_eV": -6.8, "upper_mark_eV": -4.2}}, "states_at_the_fermi_level_per_eV_per_atom": 0.89, "mean_states_per_eV_per_atom_in_ranges_from_the_fermi_level": {"−1.5 to 0 eV": 1.1, "−0.3 to 0 eV": 0.99, "0 to 0.3 eV": 1.23, "0 to 1.5 eV": 0.97}, "shares_at_the_fermi_level_percent": {"Zr 4d": 76, "Ni 3d": 6, "Au 5d": 2, "the rest": 16}, "states_at_the_fermi_level_per_eV_per_atom_of_its_element": {"Zr 4d": 1.02, "Ni 3d": 0.33, "Au 5d": 0.087}}, "ground_state": {"method": "r²SCAN", "program": "our DFT code", "energy_above_hull_meV_per_atom": 58, "magnetic_order": "none"}, "notes_on_the_results": {"notes": ["Within 1.5 eV of the Fermi level the density of states, per eV and atom and averaged over about 0.1 eV, is highest (1.58) at −0.75 eV. It stays above half of that from −1.08 to +1.13 eV. Within 1.5 eV of the Fermi level it is lowest (0.49) at the lower end of that range."]}, "run_times": {"this_property": ["Our DFT code, r²SCAN single point with density of states (12 atoms, 252 k-points, 1,200-point k-mesh for the density of states): 45 s on 16 vCPUs (Intel Xeon)."]}}